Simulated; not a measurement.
{"formula": "TiVO4", "space_group": "Cm", "property": "magnetic ground state among collinear orders", "method": {"name": "r²SCAN+U (U = 1.4 eV on Ti and 1 eV on V)", "program": "dft", "known_error": "On oxides and halides with a U in our tests, it told rightly whether a magnet has a net moment or is an antiferromagnet in 158 of 184, missed measured ordered moments by 0.3 μB on average, and gave an order to 10 of 11 that really have none. Its competing phases and elements may have used one too. Put on one zero, their energies agreed within 0.13 meV per atom in nine of ten, but about one magnetic run in fifty ended in another state."}, "notes": ["The moments are spins alone, and a site's is that within a sphere whose radius is about 0.4 of its atom's shortest bond.", "A label such as O2 counts that element's sites, in the structure's order.", "A U can give moments to a compound with one d electron that really has none, as it does the metal SrVO₃, and VO₂, whose ions really pair."], "caution": "Some of these results are doubtful; see the notes after them.", "structure": {"cell": {"a": 10.226, "b": 3.829, "c": 3.694, "beta": 110.49}, "sites": [["Ti", "2a", 0, 0, 0], ["V", "2a", 0.263, 0, 0.7097], ["O", "2a", 0.0526, 0, 0.5463], ["O", "2a", 0.223, 0, 0.214], ["O", "2a", 0.4612, 0, 0.9515], ["O", "2a", 0.8012, 0, 0.7953]], "relaxed_in": "r²SCAN+U (U = 1.4 eV on Ti and 1 eV on V)", "starting_structure": "a calculated one from the Materials Project"}, "values": {"magnetic_order": "ferromagnetic", "kind_of_order_is_decided_in_this_method": true, "net_moment_μB_per_formula_unit": 1.0, "magnetisation_T": 0.17, "site_moments_μB": {"V": 0.76, "O2": -0.07}, "list_of_orders": [{"order": "parallel spins", "energy_meV_per_magnetic_atom": 0}, {"order": "spins opposed in none of the V–V pairs at 3.69 Å, none at 3.83 Å and all at 5.46 Å", "energy_meV_per_magnetic_atom": 2.0}, {"order": "spins opposed in none of the V–V pairs at 3.69 Å, half at 3.83 Å and 3/4 at 5.46 Å", "energy_meV_per_magnetic_atom": 3.8}, {"order": "spins opposed in none of the V–V pairs at 3.69 Å, all at 3.83 Å and half at 5.46 Å", "energy_meV_per_magnetic_atom": 5.2}, {"order": "spins opposed in all of the V–V pairs at 3.69 Å, all at 3.83 Å and half at 5.46 Å", "energy_meV_per_magnetic_atom": 8.3}]}, "ground_state": {"method": "r²SCAN+U", "program": "dft", "energy_above_hull_meV_per_atom": 25}, "notes_on_the_results": {"notes": ["By their coarse meshes of k-points, the list's energies can be several meV off.", "Another structure of this formula, one from Alexandria in space group C2/m, lies 23 meV per atom below the crystal.", "The pairs that O bridges at over 140° are V–O–V at 3.69 Å (156°) and 3.83 Å (156°).", "This is the lowest state found from eight collinear starts. The list's distances and energies, per V, are from rougher runs with fewer k-points, on the structure relaxed from parallel spins. With the full k-points, and relaxed only where that promised a gain, the best other state lies 2.0 meV per V higher. The list leaves out further states, from +7.3 up.", "The electrons with a U may settle in several states, and this is the lowest that a search found in this cell."]}}